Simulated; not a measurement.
{"property": "hyperfine couplings of a paramagnetic defect, as ESR and ENDOR would see them", "host": "silicon", "formula": "Si", "defect": "Zn on a site of Si next to an interstitial F", "symbol": "Zn_Si–F_i", "charge": 0, "spin_S": "1/2", "method": "Every coupling is calculated by DFT, and not measured, in the plane-wave PAW program VASP 6.6.1 (a patched build), with the tensors as in Szász, Hornos, Marsman and Gali (Phys. Rev. B 88, 075202). Each is under its method's name: the screened hybrid HSE06; DD-PBE0, an unscreened hybrid with a share of 1/ε∞ = 0.089 of exact exchange (with ε∞ from HSE06 in our DFT code); the meta-GGA r²SCAN; or the GGA PBEsol. With less exact exchange a trapped carrier tends to spread further. The cell has 216 sites, on r²SCAN's lattice from our DFT code, with the Γ point alone, a cutoff of 400 eV and the PAW files F, Si_GW and Zn_GW. The starting structure and the spin came from an earlier search over sites, shapes and spins, in r²SCAN and HSE06 in our DFT code. HSE06 relaxed it at that spin, aiming at forces under 0.05 eV/Å. Each method was then made self-consistent at that one structure and spin, from HSE06's orbitals. To show the one k-point's error, which is probably smaller in the hybrids, PBEsol was also run on a 2×2×2 Monkhorst–Pack mesh. The contact term includes VASP's perturbative term for the core's polarisation at F, which VASP finds with a GGA's potential in every method. It leaves out the frozen core's polarisation at Si and Zn. The calculation is scalar-relativistic, with no spin–orbit coupling, and so has no g shift and no orbital term. It has no vibrations either. Nuclear spins, moments and abundances are from EasySpin's table, after Stone (IAEA INDC(NDS)-0658 and 0650). For Zn the quadrupole moment is from Stone's later table (INDC(NDS)-0833).", "lab_check": "For nuclei other than transition-metal guests' own, the method passed its check against 73 measured couplings of 45 centres: HSE06's median error in a coupling's size was 7%, with 65 within 30%. DD-PBE0's was 7%, r²SCAN's 10% and PBEsol's 19%. HSE06's median error in 16 measured quadrupole couplings' sizes was 8%, and 58 of 71 centres had the point group of their source's model. Signs weren't checked, and many of the measured values were read from abstracts or from others' tables. Another 8 measured centres have no finished calculation.", "known_error": "In tests in HSE06 on a few centres, the largest coupling of the atom with the most spin changed by up to 7% in a cell twice as large (5 centres, in SiC, AlN, Si₃N₄ and HfO₂), by up to 3% with a higher cutoff and finer grids (9 centres), and by under 1% when relaxed further (10). In the first two of those tests, weaker couplings changed by up to 11% and 6%. All of those were at the Γ point. For five more centres in smaller cells of InGaZnO₄, In₂O₃ and ZnO, three of them at a mean-value point, the higher cutoff and finer grids changed none by over 4%. In narrower gaps the spin reaches further, and the errors are larger: for Se⁺ in Si, in PBEsol, 512 sites on a mesh changed the nearest Si's coupling by about 20%, and a weaker one by over a factor of two. Each PAW file was tested on a few small radicals or free ions, against all-electron X2C in PySCF in the same functional, with the coupling's operator by our own code. Each isotope below has VASP's error in a for the worst test with s-like spin, and for the worst with pure p or d spin, whose a comes from polarisation alone, where there was such a test. Those errors are percentages of the all-electron HSE06 value, and a positive one lies on the side away from zero. With p or d spin, much of r²SCAN's and PBEsol's difference from HSE06 in a is this error in the core's treatment, so b and the atoms' spins compare the functionals more fairly. The field gradients weren't tested in that way. Quadrupole couplings of B, Zn, Ga, Ge and In may be somewhat off. Searching 61 defects again, with three times the random moves, found a lower state at 7 of their 183 stable charges (4%).", "definitions": "Couplings are for H = S·A·I, with the state's whole spin S, and include the sign of the isotope's magnetic moment. The isotropic part a is the contact term. The axial part b is half of the dipolar principal value of largest size, so an axial tensor has a + 2b along its axis and a − b across it. At g = 2, 28.0 MHz splits a line by 1 mT. Vzz is the electric field gradient's principal value of largest size, and η is |Vxx − Vyy|/|Vzz|. In the methods other than HSE06, b and Vzz are from the principal values whose axes lie nearest to HSE06's. An atom's spin is the net spin, in electrons, of all the space that is nearer to it than to any other atom, so a vacancy's is shared among its neighbours. The parts by angular momentum are those within its PAW sphere, which misses much of a diffuse orbital and can take in some of a neighbour's. Places are in Å from the defect's middle. They and the axes are in the Cartesian frame of the primitive cell below. A small v is a vacancy.", "structure_in_HSE06": {"in_words": "One Zn lies 0.80 Å from a 4-fold site of Si, with 1 F at 2.07 Å and 3 Si at 2.32 to 2.51 Å. One F lies between the sites, with 1 Si at 1.65 Å and 1 Zn at 2.07 Å. Those two atoms are 2.07 Å apart.", "atoms_as_element_x_y_z_spin": ["Zn -0.80 -0.46 -0.46 0.13", "F 0.80 0.46 0.46 0.02", "Si 1.42 1.55 1.54 0.00", "Si -1.71 -1.55 1.37 0.05", "Si -1.70 1.38 -1.58 0.05", "Si 1.16 -1.55 -1.58 0.33", "Si 2.58 -0.03 2.80 0.00", "Si 2.57 2.81 -0.04 0.00"]}, "spin_on_all_atoms_by_element": {"HSE06": {"F": 0.02, "Si": 0.85, "Zn": 0.13}, "DD-PBE0": {"F": 0.02, "Si": 0.87, "Zn": 0.12}, "r²SCAN": {"F": 0.02, "Si": 0.87, "Zn": 0.12}, "PBEsol": {"F": 0.01, "Si": 0.9, "Zn": 0.09}, "PBEsol on the mesh": {"F": 0.02, "Si": 0.87, "Zn": 0.11}}, "isotopes": {"¹⁹F": {"I": "1/2", "γ/2π_MHz/T": 40.078, "natural_abundance_percent": 100.0, "tests_on_radicals": {"with s-like spin": {"all_electron_a_in_HSE06_MHz": 999, "VASP's_error_percent": {"HSE06": -1, "r²SCAN": 7, "PBEsol": 0}}, "with pure p spin": {"all_electron_a_in_HSE06_MHz": 153, "VASP's_error_percent": {"HSE06": 32, "r²SCAN": 205, "PBEsol": 59}}, "VASP's_error_in_b_in_HSE06_percent": 1}}, "⁶⁷Zn": {"I": "5/2", "γ/2π_MHz/T": 2.669, "Q_barn": 0.122, "natural_abundance_percent": 4.1, "tests_on_radicals": {"with s-like spin": {"all_electron_a_in_HSE06_MHz": 577, "VASP's_error_percent": {"HSE06": -2, "r²SCAN": -1, "PBEsol": 0}}, "VASP's_error_in_b_in_HSE06_percent": 3}}, "²⁹Si": {"I": "1/2", "γ/2π_MHz/T": -8.465, "natural_abundance_percent": 4.6832, "tests_on_radicals": {"with s-like spin": {"all_electron_a_in_HSE06_MHz": -416, "VASP's_error_percent": {"HSE06": 1, "r²SCAN": -5, "PBEsol": 2}}, "with pure p spin": {"all_electron_a_in_HSE06_MHz": -145, "VASP's_error_percent": {"HSE06": 3, "r²SCAN": -15, "PBEsol": 8}}, "VASP's_error_in_b_in_HSE06_percent": -1}}}, "about_the_shells": "No symmetry was imposed on the runs. The approximate point group has those of the crystal's operations that keep the nearby atoms within 0.07 Å (0.2 Å in a flexible network, if its bonds match), and the main spins and their couplings within 15%, in HSE06 or on a mesh if one was run. Spins and tensors are averaged over it, since the supercell and its k-point often have less symmetry than the defect. Where they split like nuclei by more than that, the group found is too low. A shell is the nuclei of one element that lie about as far from the defect's middle and whose principal values match within about 5% of the largest, by symmetry or by chance. Its values are their mean, and its place, neighbours and axis are those of one of them. Only the defect's own atoms, those with the most spin and the most strongly coupled are given, and none that lies nearly as close to the defect's image in the next cell. The values are for one frozen structure, whose spin can be gathered on fewer atoms than ESR finds. A real centre that hops or tunnels between like distortions shows their average, and one on another of the host's sites may differ.", "approximate_point_group": "Cs", "shells": [{"nucleus": "¹⁹F", "count": 1, "role": "the defect's own", "place_Å": "0.80 0.46 0.46", "from_the_nearest_atom_with_the_most_spin_Å": 2.89, "neighbours": "1 Si at 1.65 Å and 1 Zn at 2.07 Å", "spin_on_each_atom": {"HSE06": 0.02, "DD-PBE0": 0.017, "r²SCAN": 0.017, "PBEsol": 0.013, "PBEsol on the mesh": 0.017}, "spin_in_its_sphere_in_HSE06": {"s": 0.001, "p": 0.006}, "isotropic_a_MHz": {"HSE06": 60.6, "DD-PBE0": 47.0, "r²SCAN": 61.2, "PBEsol": 32.4, "PBEsol on the mesh": 42.0}, "core's_part_of_a_in_HSE06_MHz": -8.2, "axial_b_MHz": {"PBEsol": 6.35, "PBEsol on the mesh": 11.3}, "principal_values_in_HSE06_MHz": [88.0, 48.0, 45.7], "axis_of_b_in_HSE06": "-0.28 0.68 0.68"}, {"nucleus": "⁶⁷Zn", "count": 1, "role": "the defect's own", "place_Å": "-0.80 -0.46 -0.46", "from_the_nearest_atom_with_the_most_spin_Å": 2.51, "neighbours": "1 F at 2.07 Å and 3 Si at 2.32 to 2.51 Å", "spin_on_each_atom": {"HSE06": 0.129, "DD-PBE0": 0.115, "r²SCAN": 0.115, "PBEsol": 0.093, "PBEsol on the mesh": 0.111}, "spin_in_its_sphere_in_HSE06": {"s": -0.004, "p": 0.067, "d": 0.007}, "isotropic_a_MHz": {"HSE06": -29.9, "DD-PBE0": -20.8, "r²SCAN": -22.8, "PBEsol": -6.83, "PBEsol on the mesh": -10.0}, "axial_b_MHz": {"HSE06": 11.9, "r²SCAN": 10.7, "PBEsol": 8.23, "PBEsol on the mesh": 9.54}, "principal_values_in_HSE06_MHz": [-43.0, -40.7, -6.16], "axis_of_b_in_HSE06": "0.78 -0.44 -0.44", "quadrupole_coupling_eQVzz/h_MHz": {"HSE06": -39.7, "DD-PBE0": -37.3, "r²SCAN": -37.8, "PBEsol": -34.2, "PBEsol on the mesh": -34.4}, "η_in_HSE06": 0.62}, {"nucleus": "²⁹Si", "count": 1, "role": "the one with the most spin in HSE06", "place_Å": "1.16 -1.55 -1.58", "neighbours": "3 Si at 2.32 to 2.34 Å and 1 Zn at 2.51 Å", "spin_on_each_atom": {"HSE06": 0.331, "DD-PBE0": 0.273, "r²SCAN": 0.28, "PBEsol": 0.198, "PBEsol on the mesh": 0.237}, "spin_in_its_sphere_in_HSE06": {"s": 0.013, "p": 0.137, "d": 0.002}, "isotropic_a_MHz": {"HSE06": -91.1, "DD-PBE0": -69.9, "r²SCAN": -93.3, "PBEsol": -54.7, "PBEsol on the mesh": -67.4}, "axial_b_MHz": {"HSE06": -44.5, "DD-PBE0": -36.9, "r²SCAN": -37.8, "PBEsol": -26.6, "PBEsol on the mesh": -31.5}, "principal_values_in_HSE06_MHz": [-180, -47.0, -46.2], "axis_of_b_in_HSE06": "0.59 -0.57 -0.57"}, {"nucleus": "²⁹Si", "count": 1, "place_Å": "1.09 -4.16 -4.18", "from_the_nearest_atom_with_the_most_spin_Å": 3.68, "neighbours": "4 Si at 2.35 to 2.36 Å", "spin_on_each_atom": {"HSE06": 0.045, "DD-PBE0": 0.042, "r²SCAN": 0.042, "PBEsol": 0.036, "PBEsol on the mesh": 0.041}, "spin_in_its_sphere_in_HSE06": {"s": 0.003, "p": 0.018, "d": 0.001}, "isotropic_a_MHz": {"HSE06": -23.5, "DD-PBE0": -19.9, "r²SCAN": -24.6, "PBEsol": -17.1, "PBEsol on the mesh": -20.8}, "axial_b_MHz": {"HSE06": -6.19, "DD-PBE0": -5.7, "r²SCAN": -5.83, "PBEsol": -4.78, "PBEsol on the mesh": -5.39}, "principal_values_in_HSE06_MHz": [-35.9, -17.8, -16.9], "axis_of_b_in_HSE06": "-0.57 0.58 0.58"}, {"nucleus": "²⁹Si", "count": 2, "place_Å": "-1.71 -1.55 1.37", "from_the_nearest_atom_with_the_most_spin_Å": 4.12, "neighbours": "1 Zn at 2.32 Å and 3 Si at 2.32 to 2.35 Å", "spin_on_each_atom": {"HSE06": 0.046, "DD-PBE0": 0.044, "r²SCAN": 0.042, "PBEsol": 0.037, "PBEsol on the mesh": 0.044}, "spin_in_its_sphere_in_HSE06": {"s": 0.002, "p": 0.018, "d": 0.002}, "isotropic_a_MHz": {"HSE06": -11.9, "PBEsol": -7.18, "PBEsol on the mesh": -10.0}, "axial_b_MHz": {"HSE06": -6.3, "DD-PBE0": -5.85, "r²SCAN": -5.77, "PBEsol": -4.76, "PBEsol on the mesh": -5.42}, "principal_values_in_HSE06_MHz": [-24.5, -6.06, -5.09], "axis_of_b_in_HSE06": "0.67 0.37 -0.64"}, {"nucleus": "²⁹Si", "count": 2, "place_Å": "3.82 -1.39 -4.14", "from_the_nearest_atom_with_the_most_spin_Å": 3.7, "neighbours": "4 Si at 2.36 Å", "spin_on_each_atom": {"HSE06": 0.027, "DD-PBE0": 0.026, "r²SCAN": 0.026, "PBEsol": 0.023, "PBEsol on the mesh": 0.026}, "spin_in_its_sphere_in_HSE06": {"s": 0.002, "p": 0.011, "d": 0.001}, "isotropic_a_MHz": {"r²SCAN": -15.3, "PBEsol": -9.41, "PBEsol on the mesh": -12.9}, "axial_b_MHz": {"HSE06": -3.9, "DD-PBE0": -3.71, "r²SCAN": -3.77, "PBEsol": -3.16, "PBEsol on the mesh": -3.35}, "principal_values_in_HSE06_MHz": [-21.6, -10.2, -9.64], "axis_of_b_in_HSE06": "0.60 -0.52 -0.60"}, {"nucleus": "²⁹Si", "count": 2, "place_Å": "-2.98 2.66 -0.08", "from_the_nearest_atom_with_the_most_spin_Å": 6.09, "neighbours": "4 Si at 2.35 to 2.36 Å", "spin_on_each_atom": {"HSE06": 0.024, "DD-PBE0": 0.025, "r²SCAN": 0.025, "PBEsol": 0.024, "PBEsol on the mesh": 0.025}, "spin_in_its_sphere_in_HSE06": {"s": 0.001, "p": 0.009, "d": 0.001}, "isotropic_a_MHz": {"PBEsol": -7.71, "PBEsol on the mesh": -12.1}, "axial_b_MHz": {"HSE06": -3.37, "DD-PBE0": -3.5, "r²SCAN": -3.58, "PBEsol": -3.35, "PBEsol on the mesh": -3.08}, "principal_values_in_HSE06_MHz": [-16.1, -6.21, -5.82], "axis_of_b_in_HSE06": "0.67 -0.59 -0.46"}, {"nucleus": "²⁹Si", "count": 1, "place_Å": "-0.28 -5.51 -5.53", "from_the_nearest_atom_with_the_most_spin_Å": 5.77, "neighbours": "4 Si at 2.35 to 2.36 Å", "spin_on_each_atom": {"HSE06": 0.017, "DD-PBE0": 0.016, "r²SCAN": 0.015, "PBEsol": 0.013, "PBEsol on the mesh": 0.016}, "spin_in_its_sphere_in_HSE06": {"s": 0.001, "p": 0.006, "d": 0.001}, "isotropic_a_MHz": {"HSE06": -10.4, "DD-PBE0": -9.49, "r²SCAN": -10.7, "PBEsol": -9.06, "PBEsol on the mesh": -9.48}, "axial_b_MHz": {"HSE06": -2.13, "DD-PBE0": -1.89, "r²SCAN": -1.91, "PBEsol": -1.49, "PBEsol on the mesh": -1.89}, "principal_values_in_HSE06_MHz": [-14.7, -8.58, -8.03], "axis_of_b_in_HSE06": "0.45 0.63 0.63"}], "agreement_between_methods": {"about": "Each is against HSE06. The overlap is 1 − Σ|s − s′|/Σ(|s| + |s′|) over all atoms, and is 1 where their spins are the same. The counts and the mean are over the shells above that have a principal value of 5 MHz or more in HSE06, and the mean is of the changes' sizes, in the principal value whose axis lies nearest to that of HSE06's largest.", "DD-PBE0": {"overlap_of_the_atoms'_spins": 0.91, "shells_with_the_same_sign_of_a": "8 of 8", "same_strongest_shell": true, "mean_change_in_the_largest_principal_value_percent": 16}, "r²SCAN": {"overlap_of_the_atoms'_spins": 0.91, "shells_with_the_same_sign_of_a": "8 of 8", "same_strongest_shell": true, "mean_change_in_the_largest_principal_value_percent": 8}, "PBEsol": {"overlap_of_the_atoms'_spins": 0.78, "shells_with_the_same_sign_of_a": "8 of 8", "same_strongest_shell": true, "mean_change_in_the_largest_principal_value_percent": 33}}, "host_crystal": {"space_group": "Fd-3m", "primitive_cell_Å": ["0.0000 2.7221 -2.7221", "-2.7221 -2.7221 0.0000", "0.0000 2.7221 2.7221"], "supercell_matrix": [[-3, -6, -3], [-3, 0, 3], [-3, 0, -3]], "nearest_image_Å": 16.3}, "run_times": ["a rough start in PBEsol or PBEsol+U, an HSE06 relaxation, and the couplings in HSE06 and then in the three other methods, and in PBEsol on a mesh, in VASP (217 atoms): 4,850 s on 32 vCPUs (Intel Xeon)."]}